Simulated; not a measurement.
{"formula": "CoO2", "space_group": "Pnnm", "property": "optical response and colour of a metal", "method": {"name": "r²SCAN+U (U = 2.3 eV on Co)", "program": "dft", "known_error": "In our tests on 21 metals, its reflectance near 633 nm missed the measured one by 4 percentage points in the median, but by 19 to 28 in copper, TiN and AuAl₂, and in an earlier test by 38 in VN."}, "notes": ["The spectrum is that of independent particles, without local fields or spin–orbit coupling. The free electrons' damping isn't calculated, but taken as 0.1 eV. The transitions between bands are smeared by 0.1 eV, and their lifetimes, which would smooth peaks and dips, are left out.", "A reflectance is a flat surface's at normal incidence, and the colour is that of its mirror reflection in daylight. They and ε are means over polarisations. The film is free-standing and has that mean ε, and the sunlight is AM1.5G. The sphere is far smaller than the wavelength, and a value for a range is a mean over photon energy. The dip is the lowest clear local minimum from 390 to 750 nm, and its place is only rough.", "These are the figures of the magnetic order that is given, and can change much with that order. The plasma energy and colour can be far off if the moments are false.", "The remaining notes are on the crystal's structure and ground state.", "r²SCAN+U can choose the wrong magnetic order, or give one to a crystal that really has none."], "caution": "Some of these results are doubtful; see the notes after them.", "structure": {"cell": {"a": 3.951, "b": 4.491, "c": 2.824}, "sites": [["Co", "2a", 0, 0, 0], ["O", "4g", 0.241, 0.3546, 0]], "relaxed_in": "r²SCAN+U (U = 2.3 eV on Co)", "starting_structure": "a calculated one from the Open Quantum Materials Database"}, "values": {"unscreened_plasma_energy_of_free_electrons_eV": null, "polarisation_of_plasmon_and_onset": "none, as they are those of the mean ε", "lowest_plasmon_eV": null, "interband_onset_eV": null, "reflectance_percent": {"450 nm": 36, "550 nm": 29, "633 nm": 33, "650 nm": 34}, "permittivity_at_633_nm": {"ε1": 5.6, "ε2": 7.3}, "dip_in_reflectance": {"wavelength_nm": 530, "reflectance_percent": 28}, "interband_ε2": {"0.5 eV": 10, "0.75 eV": 13, "1 eV": 13, "1.25 eV": 13, "1.5 eV": 11, "2 eV": 6.9, "3 eV": 6.5, "5 eV": 8.8}, "colour_CIELAB": {"L*": 62, "a*": 6, "b*": -6, "C*": 9}, "sunlight_absorbed_by_an_opaque_piece_percent": 64, "daylight_through_a_10_nm_film_percent": 55, "width_of_hyperbolic_range_eV": 0.0, "absorption_of_a_small_sphere_in_water_um2_per_um3": {"400 to 700 nm": 11, "700 to 1350 nm": 5.2}, "mean_interband_ε2_from_800_to_2500_nm": 12}, "ground_state": {"method": "r²SCAN+U", "program": "dft", "energy_above_hull_meV_per_atom": 128, "magnetic_order": "ferromagnetic"}, "notes_on_the_results": {"notes": ["In this method it is a semimetal, whose few free carriers depend on how the Fermi level is smeared. Their plasma energy comes out about 0.5 eV (0.8 along a, 0.3 along b and 0.3 along c), which is too rough to count as a value, and the plasmon gets none either.", "Up to 8 eV, the mean ε₂ of the transitions between bands has local peaks of 14 at 0.9 eV, 9.7 at 2.8 eV and 10 at 4.5 eV. It is already over 1 at 0.3 eV, the lowest energy that is looked at, so no onset is given.", "At 633 nm, by axis, ε is 1.9 + 11i along a, 5.4 + 6.5i along b and 9.5 + 4.4i along c. Depending on the polarisation, it reflects 41% along a, 28% along b and 29% along c, a contrast of 12 points by the unrounded values.", "Between 0.5 and 5 eV, a small sphere of it in water absorbs with its most prominent peak at 2.20 eV, where its cross-section for each volume is 12 μm² per μm³ and ε is 0.99 + 7.4i for the polarisation that absorbs most. By 5 eV that cross-section has risen further, to 48. The sphere's plasmon needs ε₁ near −3.5 and a small ε₂.", "From 4.76 eV to 5.13 eV, ε₁ is negative for one polarisation and positive for another, and that is the widest of several such stretches. But to count as hyperbolic it has to be larger in size than ε₂ in both, and no such range is 0.05 eV wide. Within that stretch it comes nearest at 4.96 eV, where ε is −0.47 + 7.5i along a, 1.3 + 7.3i along b and 4.4 + 12i along c.", "The remaining notes are on the crystal's structure and ground state.", "The crystal's relaxation began in space group P4_2/mnm with 6 atoms in the primitive cell, and didn't keep that symmetry.", "The crystal comes out as a metal with its U, which suits insulators: a U favours moments, and an order of charges or orbitals that would open a gap can be missed."]}, "run_times": {"this_property": ["r²SCAN+U single point with independent-particle optics (6 atoms, 1,728 k-points, 864-point k-mesh for the optics, 59 bands, k·p interpolation between the k-points, spin-polarised): 2.5 min on 4 vCPUs (Intel Xeon)."]}}